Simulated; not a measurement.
{"formula": "Ba2CeTa2N6", "space_group": "I4/mmm", "property": "elastic stiffness", "method": {"name": "r²SCAN, from the stresses under strains of about 1% with the atoms relaxed, at 0 K", "program": "dft", "known_error": "In our tests of r²SCAN on semiconductors and insulators without moments, the bulk modulus was typically 6% from the measured one (167 crystals), and the shear modulus 4%, mostly too high (57)."}, "notes": ["The constants are the independent ones, in Voigt's notation, with x along a and y in the plane of a and b.", "The first three moduli are a polycrystal's, as Hill's means of Reuss's and Voigt's bounds, and they give the sound speeds and the Debye temperature. The hydrostatic bulk modulus is a single crystal's, in the limit of zero pressure. The minimum conductivity is Cahill's estimate of what vibrations alone would carry in the same solid fully disordered, at high temperature, and isn't the crystal's.", "An elastically stable crystal can still have unstable vibrations.", "The values leave out spin–orbit coupling.", "The remaining notes are on the crystal's structure and ground state.", "The gap in r²SCAN is typically 20 to 30% too narrow, by our tests."], "structure": {"cell": {"a": 4.046, "c": 21.379}, "sites": [["Ba", "4e", 0, 0, 0.1837], ["Ce", "2a", 0, 0, 0], ["Ta", "4e", 0, 0, 0.407], ["N", "4e", 0, 0, 0.3195], ["N", "8g", 0, 0.5, 0.0693]], "relaxed_in": "r²SCAN", "starting_structure": "a calculated one, made by putting other elements into a structure from the Materials Project or the Crystallography Open Database and relaxing it with the learned potential PET-OMat"}, "values": {"bulk_modulus_GPa": 134, "shear_modulus_GPa": 67.3, "young_modulus_GPa": 173, "poisson_ratio": 0.28, "elastically_stable": true, "elastic_constants_GPa": {"C11": 261, "C12": 135, "C13": 73.9, "C33": 170, "C44": 45.1, "C66": 142}, "density_g_per_cm3": 8.17, "hydrostatic_bulk_modulus_GPa": 128, "bulk_modulus_bounds_GPa": [128, 140], "shear_modulus_bounds_GPa": [60.9, 73.7], "universal_anisotropy_index": 1.1, "bulk_over_shear_modulus": 1.99, "young_moduli_along_x_y_z_GPa": [182, 182, 142], "linear_compressibilities_along_x_y_z_per_TPa": [1.71, 1.71, 4.4], "longitudinal_sound_speed_km_per_s": 5.23, "transverse_sound_speed_km_per_s": 2.87, "mean_sound_speed_km_per_s": 3.2, "debye_temperature_K": 379, "minimum_lattice_thermal_conductivity_W_per_m_K": 0.97}, "ground_state": {"method": "r²SCAN", "program": "dft", "energy_above_hull_meV_per_atom": 0, "magnetic_order": "none"}, "run_times": {"this_property": ["r²SCAN relaxation in a fixed cell for the elastic constants, 5 runs (11 atoms, 100 k-points): from 20 s (3 steps) to 59 s (7 steps) on 4 vCPUs, summing to 3.3 min."]}}